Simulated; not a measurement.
{"molecule": "Pb(OH)4", "what": "The cross section and rate for the ionisation of tetrahydroxolead by electrons, with its polarisability, in the gas", "formula": "H4O4Pb", "ligands": {"OH": "hydroxo"}, "about": "Each species is calculated as one molecule in vacuum, in its lowest form found. Molecules are chosen to fill series, and some have never been made.", "series": ["The ions of M(OH)4, in the gas", "The ions of PbX4, in the gas", "The ions of Pb(OH)ₙ, in the gas"], "method": {"structure": "The lowest form found of the neutral, a singlet, from starts that the learned potential OrbMol-v2 proposed. It was relaxed in ωB97X-D3(BJ), in PySCF.", "cross_section": "The binary-encounter-Bethe (BEB) model of Kim and Rudd (Phys. Rev. A 50, 3954), a formula with no fitted constant, on the binding and kinetic energies of Hartree–Fock orbitals from PySCF 2.15.1. Those are in def2-TZVP. The level with the largest share (92%) of the orbital that ωB97X-D3(BJ)'s ion lacks is moved to ωB97M-V's vertical ionisation energy, as is any that lies above that, and the others keep Hartree–Fock's energies, which are often too deep. The rates depend strongly on those levels, so they're rougher than the peak. It's the total over all the ions that a collision gives, but leaves out excitation followed by autoionisation. Orbitals of like energies are listed together. Atoms beyond Ne have that basis uncontracted, and SBKJC core potentials, after Huo and Kim (Chem. Phys. Lett. 319, 576). Ionisation from those cores is left out. Pb's 5d shell would add 13% to PbF2's peak.", "on_G₀W₀'s_levels": "The same sum, on ωB97X-D3(BJ)'s orbitals in that basis, with their binding energies from PySCF's G₀W₀ (density-fitted, by analytic continuation), and with no level moved. Each estimates a band of the photoelectron spectrum, without spin–orbit coupling, though beyond about 20 eV a real band often breaks up into satellites. Levels that DFT puts deeper than 40 eV only keep DFT's energies, and are marked so. A level's make-up is Löwdin's, in the free atoms' orbitals.", "dipole_and_polarisability": "ωB97M-V without its VV10 term, in PySCF, with all electrons in x2c-TZVPPall and diffuse functions. The polarisability is the electronic part alone, from the dipole in small static fields."}, "checks_against_measurements": ["On 13 measured peak cross sections of main-group molecules (etchants, CO2 and halides of Si, Ga, Ge and Sn), BEB on Hartree–Fock's levels is off by a mean of 1.54 Å² (20.6%), and it misses the limits that were set beforehand (20% in values, 50% in their differences, and 85% of those with the right sign). Its mean signed error is -9.8%, and its largest is 3.71 Å². Its differences between related molecules are 38% off, and 10 of the 11 that are clearly not zero have the right sign. On those 13, BEB on G₀W₀'s levels is off by 22.7%, and misses the limits too. On 7 more (alcohols, oxides of nitrogen and C2H2), which are too few to judge, the two are off by 12.5% and 20.6%, or 16.1% and 19.5% with a rough value for SiMe4.", "The rates, and the cross sections away from the peak, aren't checked.", "On 240 measured photoelectron bands up to 20 eV, of 50 small closed-shell molecules with no metal (matched in order), G₀W₀ is off by a mean of 0.24 eV (1.6%) and at most 1.0 eV, which passes the limit of 3% that was set beforehand. On 58 measured first bands of closed shells, many with heavy atoms, G₀W₀ is off by a mean of 0.15 eV (1.3%) and at most 0.5 eV, which passes the limit of 3% that was set beforehand. Radicals' aren't checked.", "On 16 measured polarisabilities (of hydrides, halides, three metallocenes and OsO4), ωB97M-V is off by a mean of 0.31 Å³ (3.6%), which passes the limit of 6% that was set beforehand, as do its trends. It had no case like this one, so this counts as unchecked."], "vertical_ionisation_energy_eV": {"ωB97M-V": 11.35, "PBE0-D3(BJ)": 10.84, "r²SCAN-D4": 10.43, "B2GP-PLYP-D3(BJ)": 11.19, "CCSD(T)": 11.28}, "Hartree–Fock_orbitals_[binding_eV,kinetic_eV,electrons]": [[13.1, 59.9, 2, "moved to the ionisation energy"], [13.6, 59.0, 4], [14.0, 59.4, 2], [14.4, 56.2, 4], [14.7, 53.9, 2], [16.3, 55.6, 2], [18.0, 50.9, 6], [20.3, 35.7, 2], [35.6, 73.2, 6], [36.4, 68.9, 2], [559.9, 794.5, 8]], "BEB_cross_section_Å²": {"12 eV": 0.0415, "15 eV": 0.465, "20 eV": 2.23, "30 eV": 5.43, "50 eV": 8.52, "70 eV": 9.59, "100 eV": 9.83, "200 eV": 8.41, "500 eV": 5.23, "1000 eV": 3.24}, "its_peak": {"eV": 92, "Å²": 9.85}, "BEB_rate_coefficient_for_Maxwellian_electrons_m³_per_s": {"kT = 2 eV": {"value": 7.3e-17, "with_the_methods'_highest_and_lowest_ionisation_energies": [7.3e-17, 9.9e-17]}, "kT = 3 eV": {"value": 8.8e-16, "with_the_methods'_highest_and_lowest_ionisation_energies": [8.8e-16, 1e-15]}, "kT = 5 eV": {"value": 7.9e-15, "with_the_methods'_highest_and_lowest_ionisation_energies": [7.9e-15, 8.5e-15]}, "kT = 10 eV": {"value": 5.2e-14, "with_the_methods'_highest_and_lowest_ionisation_energies": [5.2e-14, 5.4e-14]}}, "on_G₀W₀'s_levels": {"G₀W₀_levels_[binding_eV,kinetic_eV,electrons,make-up]": [[11.7, 62.5, 2, "99% O 2p"], [12.0, 61.3, 6, "99% O 2p"], [12.9, 55.6, 6, "89% O 2p"], [14.6, 58.4, 2, "75% O 2p"], [16.6, 51.9, 6, "72% O 2p"], [18.9, 34.5, 2, "55% O 2p, 36% Pb 6s"], [30.5, 73.8, 6, "75% O 2s"], [31.1, 67.9, 2, "71% O 2s"], [523.3, 793.9, 8, "100% O 1s", "DFT's"]], "BEB_cross_section_Å²": {"12 eV": 0.0266, "15 eV": 1.07, "20 eV": 3.38, "30 eV": 6.93, "50 eV": 10.3, "70 eV": 11.4, "100 eV": 11.5, "200 eV": 9.67, "500 eV": 5.94, "1000 eV": 3.67}, "its_peak": {"eV": 87, "Å²": 11.6}, "BEB_rate_coefficient_for_Maxwellian_electrons_m³_per_s": {"kT = 2 eV": 1.4e-16, "kT = 3 eV": 1.5e-15, "kT = 5 eV": 1.2e-14, "kT = 10 eV": 6.9e-14}, "agreement": "Its first level, at 11.66 eV, is 3% above ωB97M-V's vertical ionisation energy without its spin–orbit shift. Its peak is 17% above that on Hartree–Fock's levels, and its rate at kT = 3 eV is 67% above theirs."}, "in_ωB97M-V": {"dipole_moment_D": 0.02, "mean_polarisability_Å³": 9.22}, "atoms_in_ωB97X-D3(BJ)_Å": "Pb 0.000 0.000 0.000; O -1.265 0.287 1.572; H -1.396 -0.554 2.026; O -0.849 -0.049 -1.853; H -0.656 0.779 -2.308; O 1.269 1.595 -0.002; H 1.179 2.067 0.834; O 0.841 -1.835 0.285; H 0.874 -2.299 -0.560", "run_times": ["ωB97X-D3(BJ) relaxations of a neutral species, with its vibrations, and its single points in four functionals and with spin–orbit coupling, and its ions at that structure, its Hartree–Fock orbitals and its dipole in small fields, in PySCF (9 atoms): 355 s on 8 vCPUs (AMD EPYC).", "ωB97X-D3(BJ) single points of a neutral and its cation, with the neutral's Hartree–Fock orbitals and G0W0 levels, in PySCF (9 atoms): 45 s on 4 vCPUs (AMD EPYC)."]}